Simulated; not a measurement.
{"material": "amorphous Sn₀.₈Al₀.₂O₁.₉ on 4H-SiC", "family": "amorphous insulators on GaN and silicon carbide", "design": {"channel": "4H-SiC", "host": "Sn", "guest": "Al", "share": 0.2, "nitrogen": 0}, "what": "one periodic stack of amorphous Sn₀.₈Al₀.₂O₁.₉ and 4H-SiC(0001), with two interfaces", "formula": "Al8Sn32C120H24O88Si120", "method": "Quenched from the melt with the learned potential PET-MAD, and partly relaxed in r²SCAN with the channel's inner planes held. The barriers use this stack's line-up, HSE06 edges for the channel, and dielectric-dependent PBE0 edges for the vibrating glass. The channel is two mirrored halves, whose backs are capped with hydrogen and face each other across a gap.", "check_against_measurements": {"summary": "Barriers for holes were compared with 18 photoemission values from three groups, mostly of simple oxides on GaN. A change of insulator within one group's values was 0.63 eV off, against 1.03 eV for predicting no change, but among the metal oxides alone it was hardly better than predicting no change. Barriers for electrons failed the same check (1.6 eV off, no better than no change), and oxynitrides, the interface's own dipole and the other properties are unchecked.", "properties": {"barrier for holes": {"bar": "missed, with an error in a change of 0.63 eV, where 0.5 was allowed and predicting no change gives 1.03", "least_change_taken_as_resolved": "0.65 eV"}}, "failed": {"barrier for electrons": "an error in a change of 1.63 eV, against a bar of 0.50 and 1.60 for predicting no change"}}, "known_limit": "Against 12 measured cases on GaN and SiC, ten of this method's conduction edges were within about 0.8 eV, as often high as low. MgO's was about 3 eV too low, and that of an oxide of Al and Ti 1.5 eV too high. So a change in the barrier for electrons between insulators was no better than predicting none.", "caveats": ["By our own rule, a cell is partly crystallised if its cations' strongest Bragg peak is over half a perfect crystal's. Glassy ones have 0.15 to 0.4 of it, and some lie between.", "The hybrid's gaps of these glasses can miss those of real films by about 2 eV either way. Silica's is 9.9 eV against a measured 8.9 (Afanas'ev and Stesmans, 2000), and MgO's barriers on GaN are 2.3 eV for holes and 0.1 for electrons, against a measured 1.2 and 2.8 (Supardan and colleagues, 2019)."], "quench_ps": 13.8, "partly_crystallised": false, "strongest_bragg_peak_of_the_cations": 0.226, "barriers_ev": {"electrons": -1.247, "holes": 1.564}, "r2scan_gap_at_one_k_point_ev": 1.742, "largest_force_left_ev_angstrom": 0.042, "structure_from_learned_potential": {"lattice_angstrom": [[9.228, 5.328, 0.0], [-9.228, 5.328, 0.0], [0.0, 0.0, 46.006]], "sites_fractional": [["Si", 0.9994, 0.5045, 0.5968], ["Si", 0.1661, 0.8363, 0.598], ["Si", 0.001, 0.0041, 0.5953], ["Si", 0.1692, 0.3383, 0.5955], ["Si", 0.3327, 0.6693, 0.5952], ["Si", 0.336, 0.1698, 0.596], ["Si", 0.5018, 0.5034, 0.5963], ["Si", 0.6668, 0.8378, 0.5947], ["Si", 0.5012, 0.0052, 0.5957], ["Si", 0.6673, 0.3371, 0.5965], ["Si", 0.8331, 0.6723, 0.5958], ["Si", 0.8348, 0.1696, 0.5953], ["C", 0.1649, 0.6693, 0.5826], ["C", 0.3331, 0.0011, 0.5825], ["C", 0.168, 0.1704, 0.5826], ["C", 0.3346, 0.5027, 0.5819], ["C", 0.5, 0.8373, 0.5821], ["C", 0.5021, 0.3366, 0.5821], ["C", 0.6665, 0.6707, 0.5818], ["C", 0.8346, 0.0035, 0.5813], ["C", 0.6687, 0.1708, 0.582], ["C", 0.8337, 0.5038, 0.583], ["C", 0.0015, 0.8376, 0.5824], ["C", 0.001, 0.3377, 0.5825], ["Si", 0.1658, 0.6671, 0.5415], ["Si", 0.333, 0.9997, 0.5415], ["Si", 0.1669, 0.1673, 0.5412], ["Si", 0.3335, 0.5001, 0.541], ["Si", 0.4998, 0.8341, 0.541], ["Si", 0.5005, 0.3339, 0.5413], ["Si", 0.6665, 0.6672, 0.541], ["Si", 0.8336, 0.0005, 0.5407], ["Si", 0.6669, 0.1674, 0.5411], ["Si", 0.8333, 0.5005, 0.5415], ["Si", 0.0005, 0.8341, 0.5414], ["Si", 0.0001, 0.3344, 0.5412], ["C", 0.1667, 0.5, 0.5274], ["C", 0.3333, 0.8333, 0.5274], ["C", 0.1667, 1.0, 0.5274], ["C", 0.3333, 0.3333, 0.5274], ["C", 0.5, 0.6667, 0.5274], ["C", 0.5, 0.1667, 0.5274], ["C", 0.6667, 0.5, 0.5274], ["C", 0.8333, 0.8333, 0.5274], ["C", 0.6667, 1.0, 0.5274], ["C", 0.8333, 0.3333, 0.5274], ["C", 0.0, 0.6667, 0.5274], ["C", 0.0, 0.1667, 0.5274], ["Si", 0.1667, 0.5, 0.4862], ["Si", 0.3333, 0.8333, 0.4862], ["Si", 0.1667, 1.0, 0.4862], ["Si", 0.3333, 0.3333, 0.4862], ["Si", 0.5, 0.6667, 0.4862], ["Si", 0.5, 0.1667, 0.4862], ["Si", 0.6667, 0.5, 0.4862], ["Si", 0.8333, 0.8333, 0.4862], ["Si", 0.6667, 1.0, 0.4862], ["Si", 0.8333, 0.3333, 0.4862], ["Si", 0.0, 0.6667, 0.4862], ["Si", 0.0, 0.1667, 0.4862], ["C", 0.1667, 0.6667, 0.4725], ["C", 0.3333, 0.0, 0.4725], ["C", 0.1667, 0.1667, 0.4725], ["C", 0.3333, 0.5, 0.4725], ["C", 0.5, 0.8333, 0.4725], ["C", 0.5, 0.3333, 0.4725], ["C", 0.6667, 0.6667, 0.4725], ["C", 0.8333, 0.0, 0.4725], ["C", 0.6667, 0.1667, 0.4725], ["C", 0.8333, 0.5, 0.4725], ["C", 0.0, 0.8333, 0.4725], ["C", 0.0, 0.3333, 0.4725], ["Si", 0.1667, 0.6667, 0.4315], ["Si", 0.3333, 0.0, 0.4315], ["Si", 0.1667, 0.1667, 0.4315], ["Si", 0.3333, 0.5, 0.4315], ["Si", 0.5, 0.8333, 0.4315], ["Si", 0.5, 0.3333, 0.4315], ["Si", 0.6667, 0.6667, 0.4315], ["Si", 0.8333, 0.0, 0.4315], ["Si", 0.6667, 0.1667, 0.4315], ["Si", 0.8333, 0.5, 0.4315], ["Si", 0.0, 0.8333, 0.4315], ["Si", 0.0, 0.3333, 0.4315], ["C", 1.0, 0.5, 0.4179], ["C", 0.1667, 0.8333, 0.4179], ["C", 0.0, 0.0, 0.4179], ["C", 0.1667, 0.3333, 0.4179], ["C", 0.3333, 0.6667, 0.4179], ["C", 0.3333, 0.1667, 0.4179], ["C", 0.5, 0.5, 0.4179], ["C", 0.6667, 0.8333, 0.4179], ["C", 0.5, 1.0, 0.4179], ["C", 0.6667, 0.3333, 0.4179], ["C", 0.8333, 0.6667, 0.4179], ["C", 0.8333, 0.1667, 0.4179], ["Si", 1.0, 0.5, 0.3767], ["Si", 0.1667, 0.8333, 0.3767], ["Si", 0.0, 0.0, 0.3767], ["Si", 0.1667, 0.3333, 0.3767], ["Si", 0.3333, 0.6667, 0.3767], ["Si", 0.3333, 0.1667, 0.3767], ["Si", 0.5, 0.5, 0.3767], ["Si", 0.6667, 0.8333, 0.3767], ["Si", 0.5, 1.0, 0.3767], ["Si", 0.6667, 0.3333, 0.3767], ["Si", 0.8333, 0.6667, 0.3767], ["Si", 0.8333, 0.1667, 0.3767], ["C", 0.1667, 0.6667, 0.363], ["C", 0.3333, 0.0, 0.363], ["C", 0.1667, 0.1667, 0.363], ["C", 0.3333, 0.5, 0.363], ["C", 0.5, 0.8333, 0.363], ["C", 0.5, 0.3333, 0.363], ["C", 0.6667, 0.6667, 0.363], ["C", 0.8333, 0.0, 0.363], ["C", 0.6667, 0.1667, 0.363], ["C", 0.8333, 0.5, 0.363], ["C", 0.0, 0.8333, 0.363], ["C", 0.0, 0.3333, 0.363], ["H", 0.1667, 0.6667, 0.3398], ["H", 0.3333, 0.0, 0.3398], ["H", 0.1667, 0.1667, 0.3398], ["H", 0.3333, 0.5, 0.3398], ["H", 0.5, 0.8333, 0.3398], ["H", 0.5, 0.3333, 0.3398], ["H", 0.6667, 0.6667, 0.3398], ["H", 0.8333, 0.0, 0.3398], ["H", 0.6667, 0.1667, 0.3398], ["H", 0.8333, 0.5, 0.3398], ["H", 0.0, 0.8333, 0.3398], ["H", 0.0, 0.3333, 0.3398], ["Si", 0.9933, 0.4932, 0.0013], ["Si", 0.1641, 0.8305, 0.0007], ["Si", 0.998, 0.9972, 0.9995], ["Si", 0.1729, 0.3354, 0.9977], ["Si", 0.3365, 0.6671, 0.0019], ["Si", 0.3329, 0.1622, 0.0003], ["Si", 0.4967, 0.4983, 0.9984], ["Si", 0.6672, 0.8353, 0.9994], ["Si", 0.4996, 0.0001, 0.9986], ["Si", 0.6613, 0.333, 0.0019], ["Si", 0.8324, 0.6653, 0.9998], ["Si", 0.8358, 0.1646, 0.9983], ["C", 0.1642, 0.6627, 0.0134], ["C", 0.3326, 0.9955, 0.0139], ["C", 0.1654, 0.1644, 0.0125], ["C", 0.3344, 0.5004, 0.014], ["C", 0.5018, 0.8356, 0.0136], ["C", 0.4955, 0.3322, 0.0144], ["C", 0.6658, 0.6663, 0.0124], ["C", 0.8335, 0.9989, 0.0135], ["C", 0.6672, 0.1661, 0.0127], ["C", 0.8306, 0.4989, 0.0144], ["C", 0.9986, 0.8319, 0.0137], ["C", 0.0016, 0.3309, 0.0128], ["Si", 0.1663, 0.6658, 0.0548], ["Si", 0.3335, 0.9992, 0.0547], ["Si", 0.1661, 0.1664, 0.054], ["Si", 0.3335, 0.4996, 0.0546], ["Si", 0.5007, 0.8342, 0.0547], ["Si", 0.4988, 0.3334, 0.0548], ["Si", 0.6663, 0.6666, 0.054], ["Si", 0.8335, 1.0, 0.0544], ["Si", 0.6667, 0.1661, 0.0542], ["Si", 0.8327, 0.4999, 0.0551], ["Si", 0.9997, 0.8335, 0.0547], ["Si", 0.0005, 0.3325, 0.0541], ["C", 0.1667, 0.5, 0.0683], ["C", 0.3333, 0.8333, 0.0683], ["C", 0.1667, 1.0, 0.0683], ["C", 0.3333, 0.3333, 0.0683], ["C", 0.5, 0.6667, 0.0683], ["C", 0.5, 0.1667, 0.0683], ["C", 0.6667, 0.5, 0.0683], ["C", 0.8333, 0.8333, 0.0683], ["C", 0.6667, 1.0, 0.0683], ["C", 0.8333, 0.3333, 0.0683], ["C", 0.0, 0.6667, 0.0683], ["C", 0.0, 0.1667, 0.0683], ["Si", 0.1667, 0.5, 0.1095], ["Si", 0.3333, 0.8333, 0.1095], ["Si", 0.1667, 1.0, 0.1095], ["Si", 0.3333, 0.3333, 0.1095], ["Si", 0.5, 0.6667, 0.1095], ["Si", 0.5, 0.1667, 0.1095], ["Si", 0.6667, 0.5, 0.1095], ["Si", 0.8333, 0.8333, 0.1095], ["Si", 0.6667, 1.0, 0.1095], ["Si", 0.8333, 0.3333, 0.1095], ["Si", 0.0, 0.6667, 0.1095], ["Si", 0.0, 0.1667, 0.1095], ["C", 0.1667, 0.6667, 0.1232], ["C", 0.3333, 0.0, 0.1232], ["C", 0.1667, 0.1667, 0.1232], ["C", 0.3333, 0.5, 0.1232], ["C", 0.5, 0.8333, 0.1232], ["C", 0.5, 0.3333, 0.1232], ["C", 0.6667, 0.6667, 0.1232], ["C", 0.8333, 0.0, 0.1232], ["C", 0.6667, 0.1667, 0.1232], ["C", 0.8333, 0.5, 0.1232], ["C", 0.0, 0.8333, 0.1232], ["C", 0.0, 0.3333, 0.1232], ["Si", 0.1667, 0.6667, 0.1642], ["Si", 0.3333, 0.0, 0.1642], ["Si", 0.1667, 0.1667, 0.1642], ["Si", 0.3333, 0.5, 0.1642], ["Si", 0.5, 0.8333, 0.1642], ["Si", 0.5, 0.3333, 0.1642], ["Si", 0.6667, 0.6667, 0.1642], ["Si", 0.8333, 0.0, 0.1642], ["Si", 0.6667, 0.1667, 0.1642], ["Si", 0.8333, 0.5, 0.1642], ["Si", 0.0, 0.8333, 0.1642], ["Si", 0.0, 0.3333, 0.1642], ["C", 1.0, 0.5, 0.1778], ["C", 0.1667, 0.8333, 0.1778], ["C", 0.0, 0.0, 0.1778], ["C", 0.1667, 0.3333, 0.1778], ["C", 0.3333, 0.6667, 0.1778], ["C", 0.3333, 0.1667, 0.1778], ["C", 0.5, 0.5, 0.1778], ["C", 0.6667, 0.8333, 0.1778], ["C", 0.5, 1.0, 0.1778], ["C", 0.6667, 0.3333, 0.1778], ["C", 0.8333, 0.6667, 0.1778], ["C", 0.8333, 0.1667, 0.1778], ["Si", 1.0, 0.5, 0.2189], ["Si", 0.1667, 0.8333, 0.2189], ["Si", 0.0, 0.0, 0.2189], ["Si", 0.1667, 0.3333, 0.2189], ["Si", 0.3333, 0.6667, 0.2189], ["Si", 0.3333, 0.1667, 0.2189], ["Si", 0.5, 0.5, 0.2189], ["Si", 0.6667, 0.8333, 0.2189], ["Si", 0.5, 1.0, 0.2189], ["Si", 0.6667, 0.3333, 0.2189], ["Si", 0.8333, 0.6667, 0.2189], ["Si", 0.8333, 0.1667, 0.2189], ["C", 0.1667, 0.6667, 0.2326], ["C", 0.3333, 0.0, 0.2326], ["C", 0.1667, 0.1667, 0.2326], ["C", 0.3333, 0.5, 0.2326], ["C", 0.5, 0.8333, 0.2326], ["C", 0.5, 0.3333, 0.2326], ["C", 0.6667, 0.6667, 0.2326], ["C", 0.8333, 0.0, 0.2326], ["C", 0.6667, 0.1667, 0.2326], ["C", 0.8333, 0.5, 0.2326], ["C", 0.0, 0.8333, 0.2326], ["C", 0.0, 0.3333, 0.2326], ["H", 0.1667, 0.6667, 0.2559], ["H", 0.3333, 0.0, 0.2559], ["H", 0.1667, 0.1667, 0.2559], ["H", 0.3333, 0.5, 0.2559], ["H", 0.5, 0.8333, 0.2559], ["H", 0.5, 0.3333, 0.2559], ["H", 0.6667, 0.6667, 0.2559], ["H", 0.8333, 0.0, 0.2559], ["H", 0.6667, 0.1667, 0.2559], ["H", 0.8333, 0.5, 0.2559], ["H", 0.0, 0.8333, 0.2559], ["H", 0.0, 0.3333, 0.2559], ["O", 0.4006, 0.8754, 0.742], ["O", 0.4051, 0.8068, 0.8063], ["O", 0.6165, 0.281, 0.7428], ["O", 0.3317, 0.6711, 0.6301], ["Sn", 0.8433, 0.3949, 0.6673], ["O", 0.7306, 0.342, 0.86], ["O", 0.7435, 0.4967, 0.6835], ["O", 0.6675, 0.7077, 0.6847], ["Al", 0.9071, 0.3557, 0.8462], ["O", 0.5133, 0.0208, 0.6314], ["O", 0.3363, 0.147, 0.9656], ["O", 0.357, 0.0182, 0.6844], ["O", 0.9812, 0.9778, 0.9633], ["O", 0.0148, 0.356, 0.6756], ["Sn", 0.7501, 0.7423, 0.821], ["Sn", 0.2537, 0.8595, 0.8846], ["Sn", 0.5301, 0.5104, 0.6734], ["Sn", 0.7, 0.2602, 0.782], ["Sn", 0.1575, 0.6406, 0.9427], ["Sn", 0.4006, 0.7239, 0.7117], ["Sn", 0.4581, 0.314, 0.7649], ["O", 0.7335, 0.5571, 0.9057], ["Sn", 0.659, 0.0077, 0.6591], ["O", 0.4571, 0.3148, 0.6858], ["Sn", 0.8558, 0.0362, 0.9319], ["O", 0.3046, 0.13, 0.7439], ["O", 0.3429, 0.68, 0.9658], ["O", 0.2731, 0.3927, 0.8867], ["O", 0.5191, 0.0601, 0.787], ["O", 0.0784, 0.4679, 0.7879], ["O", 0.6765, 0.1928, 0.677], ["O", 0.5174, 0.6589, 0.9139], ["O", 0.5, 0.0011, 0.9624], ["Sn", 0.1976, 0.5306, 0.6583], ["O", 0.9966, 0.1524, 0.7971], ["Sn", 0.1668, 0.3608, 0.8053], ["O", 0.0491, 0.7772, 0.8667], ["O", 0.196, 0.5113, 0.9196], ["O", 0.7442, 0.6393, 0.8576], ["Sn", 0.4838, 0.1825, 0.6601], ["O", 0.3861, 0.28, 0.9162], ["O", 0.1569, 0.1832, 0.6887], ["Al", 0.6461, 0.6625, 0.7527], ["O", 0.745, 0.1015, 0.7594], ["O", 0.9482, 0.7596, 0.8063], ["Sn", 0.0711, 0.499, 0.7457], ["O", 0.8182, 0.2442, 0.8137], ["O", 0.837, 0.0105, 0.6767], ["O", 0.2716, 0.6707, 0.8675], ["O", 0.9406, 0.5287, 0.8298], ["O", 0.1668, 0.3427, 0.6318], ["O", 0.2705, 0.561, 0.7359], ["O", 0.4496, 0.0603, 0.898], ["Sn", 0.7554, 0.4846, 0.728], ["Sn", 0.6523, 0.1487, 0.8796], ["O", 0.8405, 0.6612, 0.9638], ["Sn", 0.5615, 0.9083, 0.771], ["O", 0.9999, 0.6553, 0.9203], ["O", 0.6053, 0.7542, 0.8558], ["O", 0.0893, 0.3772, 0.8445], ["Al", 0.9165, 0.1209, 0.7613], ["Sn", 0.7987, 0.476, 0.9371], ["O", 0.9811, 0.4612, 0.8828], ["O", 0.2022, 0.6837, 0.6857], ["O", 0.1941, 0.3468, 0.9632], ["O", 0.8295, 0.6787, 0.6309], ["Al", 0.6782, 0.692, 0.8905], ["O", 0.2739, 0.3276, 0.7687], ["O", 0.1471, 0.8122, 0.9649], ["O", 0.3203, 0.8059, 0.9206], ["Sn", 0.1999, 0.1741, 0.8904], ["O", 0.6686, 0.8533, 0.9637], ["Sn", 0.2475, 0.9135, 0.7571], ["O", 0.8314, 0.8441, 0.9128], ["Sn", 0.1723, 0.2102, 0.7307], ["Al", 0.9606, 0.8593, 0.7217], ["O", 0.6676, 0.9913, 0.9117], ["Sn", 0.8727, 0.5641, 0.8692], ["Sn", 0.5109, 0.8289, 0.9351], ["O", 0.899, 0.9326, 0.8397], ["O", 0.3624, 0.5461, 0.683], ["Sn", 0.8212, 0.8243, 0.6564], ["O", 0.9785, 0.0138, 0.7409], ["O", 0.8387, 0.1667, 0.6313], ["O", 0.4941, 0.5008, 0.9634], ["O", 0.5168, 0.8734, 0.685], ["O", 0.2495, 0.9729, 0.7982], ["O", 0.6494, 0.3432, 0.9666], ["O", 0.9305, 0.4768, 0.7139], ["Sn", 0.4804, 0.1713, 0.9358], ["O", 0.8453, 0.1616, 0.9633], ["O", 0.5044, 0.5074, 0.631], ["Sn", 0.8144, 0.0621, 0.8289], ["O", 0.979, 0.8479, 0.6827], ["O", 0.8484, 0.4747, 0.7696], ["O", 0.0283, 0.2791, 0.7403], ["O", 0.108, 0.699, 0.7666], ["O", 0.0366, 0.1623, 0.9126], ["O", 0.3014, 0.9574, 0.8476], ["Sn", 0.3482, 0.4486, 0.9302], ["Sn", 0.4134, 0.6836, 0.8379], ["O", 0.5763, 0.0179, 0.844], ["O", 0.9774, 0.4908, 0.965], ["O", 0.6691, 0.3366, 0.6324], ["O", 0.3639, 0.5013, 0.8191], ["O", 0.5755, 0.7722, 0.7422], ["O", 0.6372, 0.6231, 0.789], ["O", 0.1687, 0.972, 0.9098], ["O", 0.8182, 0.7036, 0.7373], ["O", 0.5569, 0.488, 0.7365], ["O", 0.7083, 0.9015, 0.7996], ["Al", 0.9792, 0.6075, 0.7952], ["O", 0.5604, 0.3164, 0.7999], ["Sn", 0.0197, 0.1781, 0.6595], ["Sn", 0.0977, 0.9289, 0.8319], ["Sn", 0.173, 0.8531, 0.6765], ["O", 0.9938, 0.0078, 0.6315], ["O", 0.0002, 0.5055, 0.6334], ["O", 0.3394, 0.1704, 0.6308], ["Sn", 0.9949, 0.8349, 0.9348], ["Al", 0.1576, 0.4752, 0.8799], ["O", 0.1575, 0.8325, 0.633], ["Al", 0.4227, 0.9801, 0.8195], ["O", 0.846, 0.1699, 0.8662], ["O", 0.6739, 0.8524, 0.6306], ["O", 0.1265, 0.8619, 0.7219], ["O", 0.6891, 0.2715, 0.919], ["O", 0.182, 0.1284, 0.8491]]}, "structure_after_r2scan": {"lattice_angstrom": [[9.228, 5.328, 0.0], [-9.228, 5.328, 0.0], [0.0, 0.0, 46.006]], "sites_fractional": [["Si", 0.9996, 0.5032, 0.5962], ["Si", 0.166, 0.8347, 0.5979], ["Si", 0.0008, 0.0025, 0.5953], ["Si", 0.1688, 0.3364, 0.5953], ["Si", 0.3325, 0.6677, 0.5952], ["Si", 0.3357, 0.1684, 0.596], ["Si", 0.5013, 0.5017, 0.596], ["Si", 0.6664, 0.8359, 0.5946], ["Si", 0.5006, 0.0032, 0.5954], ["Si", 0.6672, 0.3355, 0.5959], ["Si", 0.8329, 0.6704, 0.5957], ["Si", 0.8342, 0.1681, 0.5951], ["C", 0.1655, 0.6685, 0.5826], ["C", 0.3327, 1.0, 0.5826], ["C", 0.1678, 0.169, 0.5827], ["C", 0.3341, 0.5013, 0.582], ["C", 0.4997, 0.8356, 0.5823], ["C", 0.5015, 0.3352, 0.5821], ["C", 0.6664, 0.6691, 0.5818], ["C", 0.8343, 0.0021, 0.5815], ["C", 0.6682, 0.1691, 0.582], ["C", 0.8336, 0.5025, 0.5828], ["C", 0.0013, 0.8361, 0.5825], ["C", 0.0008, 0.3361, 0.5825], ["Si", 0.166, 0.667, 0.5414], ["Si", 0.3329, 0.9994, 0.5414], ["Si", 0.1669, 0.167, 0.5412], ["Si", 0.3333, 0.4999, 0.541], ["Si", 0.4997, 0.8337, 0.541], ["Si", 0.5004, 0.3335, 0.5412], ["Si", 0.6665, 0.667, 0.541], ["Si", 0.8335, 0.0002, 0.5407], ["Si", 0.6668, 0.1671, 0.541], ["Si", 0.8334, 0.5004, 0.5413], ["Si", 0.0005, 0.8339, 0.5413], ["Si", 0.0001, 0.334, 0.5411], ["C", 0.1667, 0.5, 0.5274], ["C", 0.3333, 0.8333, 0.5274], ["C", 0.1667, 1.0, 0.5274], ["C", 0.3333, 0.3333, 0.5274], ["C", 0.5, 0.6667, 0.5274], ["C", 0.5, 0.1667, 0.5274], ["C", 0.6667, 0.5, 0.5274], ["C", 0.8333, 0.8333, 0.5274], ["C", 0.6667, 1.0, 0.5274], ["C", 0.8333, 0.3333, 0.5274], ["C", 0.0, 0.6667, 0.5274], ["C", 0.0, 0.1667, 0.5274], ["Si", 0.1667, 0.5, 0.4862], ["Si", 0.3333, 0.8333, 0.4862], ["Si", 0.1667, 1.0, 0.4862], ["Si", 0.3333, 0.3333, 0.4862], ["Si", 0.5, 0.6667, 0.4862], ["Si", 0.5, 0.1667, 0.4862], ["Si", 0.6667, 0.5, 0.4862], ["Si", 0.8333, 0.8333, 0.4862], ["Si", 0.6667, 1.0, 0.4862], ["Si", 0.8333, 0.3333, 0.4862], ["Si", 0.0, 0.6667, 0.4862], ["Si", 0.0, 0.1667, 0.4862], ["C", 0.1667, 0.6667, 0.4725], ["C", 0.3333, 0.0, 0.4725], ["C", 0.1667, 0.1667, 0.4725], ["C", 0.3333, 0.5, 0.4725], ["C", 0.5, 0.8333, 0.4725], ["C", 0.5, 0.3333, 0.4725], ["C", 0.6667, 0.6667, 0.4725], ["C", 0.8333, 0.0, 0.4725], ["C", 0.6667, 0.1667, 0.4725], ["C", 0.8333, 0.5, 0.4725], ["C", 0.0, 0.8333, 0.4725], ["C", 0.0, 0.3333, 0.4725], ["Si", 0.1667, 0.6667, 0.4315], ["Si", 0.3333, 0.0, 0.4315], ["Si", 0.1667, 0.1667, 0.4315], ["Si", 0.3333, 0.5, 0.4315], ["Si", 0.5, 0.8333, 0.4315], ["Si", 0.5, 0.3333, 0.4315], ["Si", 0.6667, 0.6667, 0.4315], ["Si", 0.8333, 0.0, 0.4315], ["Si", 0.6667, 0.1667, 0.4315], ["Si", 0.8333, 0.5, 0.4315], ["Si", 0.0, 0.8333, 0.4315], ["Si", 0.0, 0.3333, 0.4315], ["C", 1.0, 0.5, 0.4179], ["C", 0.1667, 0.8333, 0.4179], ["C", 0.0, 0.0, 0.4179], ["C", 0.1667, 0.3333, 0.4179], ["C", 0.3333, 0.6667, 0.4179], ["C", 0.3333, 0.1667, 0.4179], ["C", 0.5, 0.5, 0.4179], ["C", 0.6667, 0.8333, 0.4179], ["C", 0.5, 1.0, 0.4179], ["C", 0.6667, 0.3333, 0.4179], ["C", 0.8333, 0.6667, 0.4179], ["C", 0.8333, 0.1667, 0.4179], ["Si", 1.0, 0.5, 0.3767], ["Si", 0.1667, 0.8333, 0.3767], ["Si", 0.0, 0.0, 0.3767], ["Si", 0.1667, 0.3333, 0.3767], ["Si", 0.3333, 0.6667, 0.3767], ["Si", 0.3333, 0.1667, 0.3767], ["Si", 0.5, 0.5, 0.3767], ["Si", 0.6667, 0.8333, 0.3767], ["Si", 0.5, 1.0, 0.3767], ["Si", 0.6667, 0.3333, 0.3767], ["Si", 0.8333, 0.6667, 0.3767], ["Si", 0.8333, 0.1667, 0.3767], ["C", 0.1667, 0.6667, 0.363], ["C", 0.3333, 0.0, 0.363], ["C", 0.1667, 0.1667, 0.363], ["C", 0.3333, 0.5, 0.363], ["C", 0.5, 0.8333, 0.363], ["C", 0.5, 0.3333, 0.363], ["C", 0.6667, 0.6667, 0.363], ["C", 0.8333, 0.0, 0.363], ["C", 0.6667, 0.1667, 0.363], ["C", 0.8333, 0.5, 0.363], ["C", 0.0, 0.8333, 0.363], ["C", 0.0, 0.3333, 0.363], ["H", 0.1667, 0.6667, 0.3398], ["H", 0.3333, 0.0, 0.3398], ["H", 0.1667, 0.1667, 0.3398], ["H", 0.3333, 0.5, 0.3398], ["H", 0.5, 0.8333, 0.3398], ["H", 0.5, 0.3333, 0.3398], ["H", 0.6667, 0.6667, 0.3398], ["H", 0.8333, 0.0, 0.3398], ["H", 0.6667, 0.1667, 0.3398], ["H", 0.8333, 0.5, 0.3398], ["H", 0.0, 0.8333, 0.3398], ["H", 0.0, 0.3333, 0.3398], ["Si", 0.9929, 0.4917, 0.0013], ["Si", 0.1642, 0.8295, 0.0006], ["Si", 0.9981, 0.9963, 0.9998], ["Si", 0.1724, 0.3339, 0.9979], ["Si", 0.3361, 0.6657, 0.0019], ["Si", 0.3324, 0.1609, 0.0003], ["Si", 0.4966, 0.4972, 0.9987], ["Si", 0.6673, 0.8341, 0.9995], ["Si", 0.4994, 0.9988, 0.9988], ["Si", 0.6608, 0.3317, 0.002], ["Si", 0.8322, 0.6641, 0.9999], ["Si", 0.8356, 0.1638, 0.9983], ["C", 0.1641, 0.6617, 0.0133], ["C", 0.3323, 0.9944, 0.0138], ["C", 0.1653, 0.1635, 0.0125], ["C", 0.3339, 0.4993, 0.0141], ["C", 0.5015, 0.8342, 0.0135], ["C", 0.4952, 0.3309, 0.0143], ["C", 0.6659, 0.6654, 0.0124], ["C", 0.8335, 0.9982, 0.0134], ["C", 0.6671, 0.1653, 0.0125], ["C", 0.8303, 0.4976, 0.0142], ["C", 0.9988, 0.831, 0.0136], ["C", 0.0013, 0.33, 0.0128], ["Si", 0.1662, 0.6655, 0.0548], ["Si", 0.3333, 0.9989, 0.0547], ["Si", 0.1662, 0.1662, 0.0541], ["Si", 0.3334, 0.4994, 0.0547], ["Si", 0.5007, 0.834, 0.0547], ["Si", 0.4985, 0.333, 0.0549], ["Si", 0.6663, 0.6664, 0.0541], ["Si", 0.8335, 0.9998, 0.0545], ["Si", 0.6667, 0.166, 0.0542], ["Si", 0.8325, 0.4996, 0.0551], ["Si", 0.9997, 0.8333, 0.0547], ["Si", 0.0005, 0.3323, 0.0542], ["C", 0.1667, 0.5, 0.0683], ["C", 0.3333, 0.8333, 0.0683], ["C", 0.1667, 1.0, 0.0683], ["C", 0.3333, 0.3333, 0.0683], ["C", 0.5, 0.6667, 0.0683], ["C", 0.5, 0.1667, 0.0683], ["C", 0.6667, 0.5, 0.0683], ["C", 0.8333, 0.8333, 0.0683], ["C", 0.6667, 1.0, 0.0683], ["C", 0.8333, 0.3333, 0.0683], ["C", 0.0, 0.6667, 0.0683], ["C", 0.0, 0.1667, 0.0683], ["Si", 0.1667, 0.5, 0.1095], ["Si", 0.3333, 0.8333, 0.1095], ["Si", 0.1667, 1.0, 0.1095], ["Si", 0.3333, 0.3333, 0.1095], ["Si", 0.5, 0.6667, 0.1095], ["Si", 0.5, 0.1667, 0.1095], ["Si", 0.6667, 0.5, 0.1095], ["Si", 0.8333, 0.8333, 0.1095], ["Si", 0.6667, 1.0, 0.1095], ["Si", 0.8333, 0.3333, 0.1095], ["Si", 0.0, 0.6667, 0.1095], ["Si", 0.0, 0.1667, 0.1095], ["C", 0.1667, 0.6667, 0.1232], ["C", 0.3333, 0.0, 0.1232], ["C", 0.1667, 0.1667, 0.1232], ["C", 0.3333, 0.5, 0.1232], ["C", 0.5, 0.8333, 0.1232], ["C", 0.5, 0.3333, 0.1232], ["C", 0.6667, 0.6667, 0.1232], ["C", 0.8333, 0.0, 0.1232], ["C", 0.6667, 0.1667, 0.1232], ["C", 0.8333, 0.5, 0.1232], ["C", 0.0, 0.8333, 0.1232], ["C", 0.0, 0.3333, 0.1232], ["Si", 0.1667, 0.6667, 0.1642], ["Si", 0.3333, 0.0, 0.1642], ["Si", 0.1667, 0.1667, 0.1642], ["Si", 0.3333, 0.5, 0.1642], ["Si", 0.5, 0.8333, 0.1642], ["Si", 0.5, 0.3333, 0.1642], ["Si", 0.6667, 0.6667, 0.1642], ["Si", 0.8333, 0.0, 0.1642], ["Si", 0.6667, 0.1667, 0.1642], ["Si", 0.8333, 0.5, 0.1642], ["Si", 0.0, 0.8333, 0.1642], ["Si", 0.0, 0.3333, 0.1642], ["C", 1.0, 0.5, 0.1778], ["C", 0.1667, 0.8333, 0.1778], ["C", 0.0, 0.0, 0.1778], ["C", 0.1667, 0.3333, 0.1778], ["C", 0.3333, 0.6667, 0.1778], ["C", 0.3333, 0.1667, 0.1778], ["C", 0.5, 0.5, 0.1778], ["C", 0.6667, 0.8333, 0.1778], ["C", 0.5, 1.0, 0.1778], ["C", 0.6667, 0.3333, 0.1778], ["C", 0.8333, 0.6667, 0.1778], ["C", 0.8333, 0.1667, 0.1778], ["Si", 1.0, 0.5, 0.2189], ["Si", 0.1667, 0.8333, 0.2189], ["Si", 0.0, 0.0, 0.2189], ["Si", 0.1667, 0.3333, 0.2189], ["Si", 0.3333, 0.6667, 0.2189], ["Si", 0.3333, 0.1667, 0.2189], ["Si", 0.5, 0.5, 0.2189], ["Si", 0.6667, 0.8333, 0.2189], ["Si", 0.5, 1.0, 0.2189], ["Si", 0.6667, 0.3333, 0.2189], ["Si", 0.8333, 0.6667, 0.2189], ["Si", 0.8333, 0.1667, 0.2189], ["C", 0.1667, 0.6667, 0.2326], ["C", 0.3333, 0.0, 0.2326], ["C", 0.1667, 0.1667, 0.2326], ["C", 0.3333, 0.5, 0.2326], ["C", 0.5, 0.8333, 0.2326], ["C", 0.5, 0.3333, 0.2326], ["C", 0.6667, 0.6667, 0.2326], ["C", 0.8333, 0.0, 0.2326], ["C", 0.6667, 0.1667, 0.2326], ["C", 0.8333, 0.5, 0.2326], ["C", 0.0, 0.8333, 0.2326], ["C", 0.0, 0.3333, 0.2326], ["H", 0.1667, 0.6667, 0.2559], ["H", 0.3333, 0.0, 0.2559], ["H", 0.1667, 0.1667, 0.2559], ["H", 0.3333, 0.5, 0.2559], ["H", 0.5, 0.8333, 0.2559], ["H", 0.5, 0.3333, 0.2559], ["H", 0.6667, 0.6667, 0.2559], ["H", 0.8333, 0.0, 0.2559], ["H", 0.6667, 0.1667, 0.2559], ["H", 0.8333, 0.5, 0.2559], ["H", 0.0, 0.8333, 0.2559], ["H", 0.0, 0.3333, 0.2559], ["O", 0.4034, 0.8703, 0.7424], ["O", 0.4089, 0.801, 0.8065], ["O", 0.6226, 0.275, 0.7431], ["O", 0.3304, 0.6669, 0.6302], ["Sn", 0.8377, 0.3833, 0.6643], ["O", 0.7325, 0.3369, 0.8602], ["O", 0.7555, 0.4914, 0.6841], ["O", 0.669, 0.6996, 0.6845], ["Al", 0.9093, 0.3513, 0.8466], ["O", 0.5115, 0.0161, 0.6314], ["O", 0.3352, 0.1435, 0.9656], ["O", 0.3535, 0.0136, 0.6844], ["O", 0.9813, 0.9758, 0.9633], ["O", 0.0102, 0.3512, 0.6754], ["Sn", 0.7509, 0.7374, 0.8216], ["Sn", 0.2554, 0.8587, 0.8849], ["Sn", 0.5267, 0.5054, 0.6728], ["Sn", 0.7029, 0.2558, 0.7827], ["Sn", 0.1574, 0.6377, 0.9428], ["Sn", 0.4031, 0.7193, 0.7118], ["Sn", 0.4617, 0.307, 0.7647], ["O", 0.7306, 0.5503, 0.9061], ["Sn", 0.6578, 0.0021, 0.6587], ["O", 0.4629, 0.3123, 0.6857], ["Sn", 0.8555, 0.0313, 0.9329], ["O", 0.3089, 0.1238, 0.7433], ["O", 0.3426, 0.678, 0.9656], ["O", 0.2737, 0.3889, 0.8872], ["O", 0.5224, 0.0541, 0.7875], ["O", 0.0831, 0.4575, 0.7888], ["O", 0.6736, 0.1855, 0.6768], ["O", 0.5175, 0.6561, 0.9141], ["O", 0.4996, 0.9988, 0.9622], ["Sn", 0.1952, 0.5257, 0.658], ["O", 0.999, 0.1442, 0.7978], ["Sn", 0.1703, 0.3509, 0.8065], ["O", 0.0521, 0.7735, 0.8666], ["O", 0.1956, 0.5078, 0.9198], ["O", 0.7468, 0.6348, 0.8581], ["Sn", 0.4812, 0.1751, 0.6597], ["O", 0.3881, 0.2777, 0.9166], ["O", 0.1575, 0.1828, 0.6888], ["Al", 0.6486, 0.6552, 0.7528], ["O", 0.7495, 0.0963, 0.76], ["O", 0.9494, 0.7565, 0.8067], ["Sn", 0.0806, 0.4954, 0.7472], ["O", 0.8211, 0.2383, 0.8141], ["O", 0.8361, 0.006, 0.6767], ["O", 0.2724, 0.6656, 0.8676], ["O", 0.9438, 0.525, 0.8304], ["O", 0.1654, 0.339, 0.632], ["O", 0.2798, 0.5588, 0.737], ["O", 0.4505, 0.0585, 0.8983], ["Sn", 0.7635, 0.4785, 0.7284], ["Sn", 0.6545, 0.1447, 0.8805], ["O", 0.8412, 0.6595, 0.9638], ["Sn", 0.5657, 0.9036, 0.7711], ["O", 0.9993, 0.6519, 0.92], ["O", 0.6061, 0.7476, 0.8561], ["O", 0.0908, 0.3709, 0.8451], ["Al", 0.9212, 0.1162, 0.7618], ["Sn", 0.7994, 0.474, 0.9378], ["O", 0.9827, 0.4568, 0.883], ["O", 0.2043, 0.6795, 0.6858], ["O", 0.1933, 0.344, 0.9633], ["O", 0.8296, 0.675, 0.631], ["Al", 0.6788, 0.6862, 0.8914], ["O", 0.2769, 0.3178, 0.7696], ["O", 0.1474, 0.81, 0.9646], ["O", 0.3206, 0.801, 0.9201], ["Sn", 0.2013, 0.1712, 0.891], ["O", 0.6696, 0.8523, 0.9636], ["Sn", 0.249, 0.9064, 0.7575], ["O", 0.832, 0.8391, 0.9132], ["Sn", 0.1756, 0.2034, 0.7309], ["Al", 0.9622, 0.8523, 0.7221], ["O", 0.6684, 0.9876, 0.9118], ["Sn", 0.8742, 0.5591, 0.8699], ["Sn", 0.5109, 0.8261, 0.9355], ["O", 0.9014, 0.9279, 0.8402], ["O", 0.36, 0.54, 0.683], ["Sn", 0.8221, 0.8204, 0.6563], ["O", 0.9824, 0.0074, 0.7415], ["O", 0.8371, 0.166, 0.6315], ["O", 0.4942, 0.5002, 0.9635], ["O", 0.518, 0.8674, 0.685], ["O", 0.2509, 0.9705, 0.7982], ["O", 0.6475, 0.3421, 0.9665], ["O", 0.9434, 0.4781, 0.7167], ["Sn", 0.4823, 0.1691, 0.9364], ["O", 0.845, 0.16, 0.9632], ["O", 0.5029, 0.5037, 0.6307], ["Sn", 0.8162, 0.0567, 0.8296], ["O", 0.9798, 0.8448, 0.6831], ["O", 0.8469, 0.4706, 0.7715], ["O", 0.0347, 0.2736, 0.741], ["O", 0.1135, 0.6934, 0.7685], ["O", 0.0335, 0.1548, 0.9121], ["O", 0.3039, 0.9524, 0.8474], ["Sn", 0.3478, 0.4455, 0.9308], ["Sn", 0.414, 0.6767, 0.8383], ["O", 0.5785, 0.0126, 0.8448], ["O", 0.9771, 0.488, 0.9648], ["O", 0.6694, 0.3331, 0.6321], ["O", 0.3668, 0.4941, 0.82], ["O", 0.5797, 0.7672, 0.7424], ["O", 0.6397, 0.6192, 0.7893], ["O", 0.1686, 0.9684, 0.9098], ["O", 0.8206, 0.6964, 0.7375], ["O", 0.5608, 0.4809, 0.7368], ["O", 0.71, 0.8967, 0.8003], ["Al", 0.9777, 0.6048, 0.796], ["O", 0.5602, 0.3091, 0.8002], ["Sn", 0.0185, 0.1744, 0.6595], ["Sn", 0.1002, 0.9255, 0.8321], ["Sn", 0.1718, 0.8459, 0.6764], ["O", 0.9937, 0.0056, 0.6317], ["O", 0.0002, 0.503, 0.633], ["O", 0.3387, 0.1683, 0.6309], ["Sn", 0.9961, 0.8322, 0.9354], ["Al", 0.1586, 0.4708, 0.8803], ["O", 0.1582, 0.8299, 0.6331], ["Al", 0.4271, 0.9741, 0.8201], ["O", 0.8476, 0.166, 0.8667], ["O", 0.6736, 0.8489, 0.6308], ["O", 0.1271, 0.8535, 0.7224], ["O", 0.6915, 0.2693, 0.9193], ["O", 0.1837, 0.1245, 0.8496]]}, "definitions": "The barrier for holes is the channel's valence edge less the insulator's, and that for electrons is the insulator's conduction edge less the channel's. By our own rule, the glass's valence edge passes over one filled level for every 20 anions, which in oxides usually puts it 0.2 to 0.7 eV under the highest, and with nitrogen can put it further. Its conduction edge passes over up to as many empty levels that are spread over fewer than ten atoms.", "run_times": ["r²SCAN and HSE06 on the channel's crystal (8 atoms): 8 s on 16 vCPUs (Intel Xeon).", "melt, quench and vibrations of the glass with PET-MAD, 6 runs (116 atoms): 1,803 to 2,078 s each on 4 vCPUs (AMD EPYC).", "r²SCAN relaxation of the glass in the DFT code, 6 runs (116 atoms): 131 to 1,586 s each on 16 vCPUs (AMD EPYC, Intel Xeon).", "levels of the glass in the DFT code, once with HSE06 and twice with dielectric-dependent PBE0, 6 runs (116 atoms): 427 to 1,094 s each on 16 vCPUs (AMD EPYC, Intel Xeon).", "melt and quench of the insulator on the channel with PET-MAD, 10 runs (296 atoms): 557 to 1,936 s each on 16 vCPUs (AMD EPYC, Intel Xeon).", "r²SCAN relaxation of the stack in the DFT code, 10 runs (392 atoms): 195 to 640 s each on 16 vCPUs (AMD EPYC, Intel Xeon)."]}